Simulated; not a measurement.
{"formula": "Ti8ZnSb2", "space_group": "C2/m", "property": "Mössbauer parameters", "of": {"nucleus": "121Sb"}, "method": {"name": "r²SCAN", "program": "dft", "known_error": "In our tests its isomer shifts missed 16 measured ones by 0.5 mm/s on average, and its quadrupole couplings missed 83 measured ones of various elements, three of them Sb's, by 10% in the median."}, "notes": ["The parameters are for atoms at rest. Velocities are for the γ ray of 37.13 keV. The coupling is eQVzz, for the ground level's tabulated quadrupole moment Q of −543 mb (Stone, IAEA, INDC(NDS)-0833, 2021).", "The hyperfine field rests on the calculated magnetic order, leaves out its orbital and dipolar parts, and isn't given as a value. At Sb in Pd₂MnSb it was 15% too large (Phys. Rev. C 13, OSTI 7362589).", "The isomer shift is against InSb, from the density at the nucleus by a straight line that is fitted to the measured shifts of 16 sites. In our tests that line put InSb itself at +0.47 mm/s, and not at zero. How well it ranks similar crystals hasn't been tested.", "Spin–orbit coupling is left out, which can move the gradients at and beside Sb. In our tests it moved some heavy elements' by next to nothing, and Bi's in Bi₂Se₃ by over half.", "The gradients are those of the magnetic state, whose order, uneven filling of the orbitals or slight distortion can give a site a gradient or an asymmetry that the structure's symmetry forbids.", "The remaining notes are on the crystal's structure and ground state.", "r²SCAN can give a metal moments that are too large, or that the real one lacks, and can choose the wrong order."], "caution": "The crystal's structure or ground state is in some doubt; see the notes after the results.", "values": {"sites": {"Sb": {"isomer_shift_mm_per_s": 1.92, "quadrupole_coupling_mm_per_s": -2.68, "Vzz_1e21_V_per_m2": 6.11, "asymmetry": 0.27, "Vzz_axis": "towards a neighbouring Ti", "contact_hyperfine_field_T": null}}}, "structure": {"cell": {"a": 15.505, "b": 3.881, "c": 6.997, "beta": 110.63}, "sites": [["Ti", "4i", 0.0795, 0, 0.4449], ["Ti", "4i", 0.1738, 0, 0.9223], ["Ti", "4i", 0.3586, 0, 0.7941], ["Ti", "4i", 0.4592, 0, 0.2419], ["Zn", "2a", 0, 0, 0], ["Sb", "4i", 0.2921, 0, 0.337]], "relaxed_in": "r²SCAN", "starting_structure": "a calculated one from the Alexandria database"}, "ground_state": {"method": "r²SCAN", "program": "dft", "energy_above_hull_meV_per_atom": 85, "magnetic_order": "antiferromagnetic"}, "notes_on_the_results": {"notes": ["At Sb the calculation gives a contact hyperfine field of size 4.5 T.", "By Löwdin's projections, Sb's valence shell holds 1.57 s and 3.94 p electrons, of which the p orbital along the axis of Vzz holds 1.29 electrons, and the two across it 1.32 each on average. These counts move charge from anions to cations, so they compare only between sites with like neighbours, and to about 0.03 electron. In our tests an imbalance of under 0.2 electron followed the gradient poorly. In a few test crystals an s electron was worth about −19 mm/s of shift, and a p electron +1.", "The remaining notes are on the crystal's structure and ground state.", "In its magnetic order, a distortion strains the crystal by up to 0.3% and shifts atoms by up to 0.01 Å, which is averaged out in the structure that is given."]}, "run_times": {"this_property": ["r²SCAN single point with electric field gradients, 2 runs (22 atoms, spin-polarised): 2.3 min (240 k-points) and 5.3 min (8×8×8 k-mesh) on 16 vCPUs (AMD EPYC).", "r²SCAN single point (22 atoms, 240 k-points, spin-polarised): 4.0 min on 16 vCPUs (AMD EPYC).", "Together these used 3.1 vCPU-hours."]}}